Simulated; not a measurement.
{"step": "MoO(OH)Br2* → MoOBr2* + OH*", "face": "Mo(110)", "about": "Part of a network of reactions for the thermal atomic layer deposition of Mo on itself. The slab was cut from the crystal at rev-vdW-DF2's lattice (a = 3.149 Å), and is 6.7 Å thick, with its lowest 50% of atoms held. In rev-vdW-DF2's tests of this slab with Cl, CO and an adatom, a finer k-mesh than the energies' moved an energy of adsorption by up to 0.03 eV (1.5%), a wider cell (where the site was the same) by 0.02 eV (0.8%), and more held layers by 0.02 eV (0.9%), where the percentages are of those energies' mean size. ", "method": "Plane-wave PAW DFT in our DFT code. rev-vdW-DF2 made the structures and vibrations, from starts that learned potentials proposed, and r²SCAN+rVV10, optB88-vdW and RPBE are single points on those structures. optB88-vdW is close kin to rev-vdW-DF2, so their agreement shows little, and RPBE has no dispersion, so it binds large fragments too weakly. A star marks what is adsorbed. Each fragment is alone in its cell on a clean face, where a film that grows is crowded and rough. Energies are electronic, with no zero-point energy unless they say so. The slab is Mo64, with its lowest 32 atoms held, in a cell of 1.12 nm² by 22.5 Å, with a dipole correction. Its k-mesh is 2×2 shifted for structures and 3×3 for energies, which are extrapolated from a Gaussian smearing of 0.2 eV. Each energy had a search for lower electronic states. rev-vdW-DF2's also tested for a magnet, and the other methods have spin only where it found one. Wavenumbers are with the slab held still, so by the reduced mass the stretch of a bond to one of its atoms is too low, by up to about half where that atom is much the lighter. Reactants and products are each at their lowest found, and apart, from runs that aren't among those timed here. Atoms count as bonded within 1.22 times the sum of their covalent radii plus 0.1 Å, and hollows of different stacking aren't told apart.", "search": "The learned potential PET-MAD began 18 scans and 40 guesses with the bonds half made, and refined the lowest, which it also tried at 24 other places. Another learned potential climbed from 32 copies of the lowest tops. DFT tried 3 of the lowest paths, and a lower one may exist. Moves between sites and conformers are taken to be faster than the step. One calculator jumped between all these structures, which is the likely cause of any warning on its trajectory's energy.", "known_errors": ["Against 15 barriers of small molecules on Ru, Rh, Ir and NiAl, derived from measurements (three are those of functionals that match molecular beams, one of them RPBE), the mean absolute error was 0.41 eV (46% of the mean size) in rev-vdW-DF2, 0.50 (55%) in r²SCAN+rVV10, 0.35 (39%) in optB88-vdW and 0.16 (18%) in RPBE. On average rev-vdW-DF2 put the 7 from the gas 0.56 eV (77%) too low, the 5 splittings on the surface 0.29 eV (31%) too low and the 3 recombinations 0.28 eV (22%) too high. In rev-vdW-DF2, 29 differences between them of over 0.2 eV (0.87 on average) were 58% off, and 86% had the right sign. So rev-vdW-DF2 missed our pass mark (0.2 eV and 25%, with differences under 50% off and 85% right in sign). RPBE met it. Trends between faces are barely tested. No measured case had a halogen, a precursor or a large ligand, or was on Mo or a silicide.", "In all 26 whole reactions that were checked against tabulated enthalpies (of metal halides, carbonyls and RuO₄), all four methods put the way from the gaseous precursor to the film too far uphill, by a mean 1.6 to 1.9 eV a molecule (47% to 57% of the mean size). Their spread doesn't show this error, and how it's shared among the steps is unknown.", "A random 162 steps were searched again on PET-MAD alone, about three times as hard and from another seed. In rev-vdW-DF2 its top was over 0.1 eV lower (about 14% of a typical barrier) in 24, and that much higher in 11. Only 10 of the lower ones were converged saddles that lead to the products, and those were at most 0.5 eV lower.", "As a test of the program alone, VASP made r²SCAN+rVV10 single points on the same structures for 1099 steps of smaller fragments without spin. Its barriers differed from our DFT code's by a mean 0.004 eV (0.6% of their mean size), and by at most 0.03."], "outcome": "The top is a saddle that was converged on DFT's forces, with a negative curvature along its mode. DFT relaxations from its two sides gave the structures before and after it. Those could stop at 0.05 eV/Å, so either may be a shelf and no true minimum.", "top_above_the_reactants_eV": {"r²SCAN+rVV10": 0.98, "RPBE": 0.88}, "reaction_energy_eV": {"rev-vdW-DF2": -0.02, "r²SCAN+rVV10": -0.07, "optB88-vdW": -0.01, "RPBE": -0.07, "range": "0.06 eV, of values near zero (0.06 eV without RPBE)", "signs": "too near zero to tell"}, "rates": {"about": "By transition-state theory, at kT/h over the highest in free energy of the top and the two sides, with no tunnelling, diffusion or count of equivalent paths. Where two fragments meet, a constant is per site, and is to be multiplied by both coverages. The adsorbate's atoms vibrate harmonically on a rigid slab, with imaginary modes and those under 50 cm⁻¹ raised to that, which understates the entropy of what is loosely bound.", "°C": [200, 300, 400], "forward": {"rev-vdW-DF2_zero_point_change_to_the_top_eV": -0.05, "rev-vdW-DF2_prefactor_over_the_top_at_300_°C_per_s": "1.5e+13", "log10_rate_constant_per_s": {"rev-vdW-DF2": [4.0, 5.6, 6.8], "r²SCAN+rVV10": [3.2, 5.0, 6.3], "optB88-vdW": [3.9, 5.6, 6.7], "RPBE": [4.2, 5.8, 7.0], "range": [1.0, 0.8, 0.7], "range_without_RPBE": [0.8, 0.6, 0.5]}}, "backward": {"rev-vdW-DF2_zero_point_change_to_the_top_eV": -0.03, "rev-vdW-DF2_prefactor_over_the_top_at_300_°C_per_s": "4.4e+12", "log10_rate_constant_per_s": {"rev-vdW-DF2": [3.0, 4.7, 5.9], "r²SCAN+rVV10": [1.7, 3.6, 5.0], "optB88-vdW": [3.1, 4.8, 6.0], "RPBE": [2.7, 4.5, 5.7], "range": [1.4, 1.2, 1.0], "range_without_RPBE": [1.4, 1.2, 1.0]}}}, "in_rev-vdW-DF2": {"apart": {"MoO(OH)Br2*": "Mo to 4 Mo; Br to 2 Mo; Br to 3 Mo; O to 2 Mo; O to 3 Mo", "MoOBr2*": "Mo to 4 Mo; Br to 3 Mo (×2); O to 3 Mo", "OH*": "O to 3 Mo"}, "along_the_path": {"before": {"eV_against_the_top_on_the_structures_mesh": -0.5, "parting_Mo1–O4_Å": 2.16, "bonded": "Mo to 3 Mo; Br to 2 Mo; Br to 3 Mo; O to 2 Mo (×2)"}, "top": {"eV_against_the_top_on_the_structures_mesh": 0.0, "parting_Mo1–O4_Å": 2.73, "bonded": "Mo to 3 Mo; Br to 2 Mo; Br to 3 Mo; O to 2 Mo (×2)"}, "after": {"eV_against_the_top_on_the_structures_mesh": -0.87, "parting_Mo1–O4_Å": 3.4, "bonded": "Mo to 4 Mo; Br to 2 Mo; Br to 3 Mo; O to 3 Mo; O to 2 Mo"}}, "at_the_top": {"bonds_to_the_slab_Å": {"Mo1–Mo(s)": [2.35, 2.55, 2.77], "Br2–Mo(s)": [2.69, 2.8], "Br3–Mo(s)": [2.72, 2.75, 2.78], "O4–Mo(s)": [2.17, 2.19], "O6–Mo(s)": [2.08, 2.09]}, "own_bonds_Å": {"Mo1–Br2": 2.69, "Mo1–Br3": 2.85, "O4–H5": 0.98, "Mo1–O6": 2.04}, "bader_charge_e": -2.04, "bader_charges_e": {"Mo1": 0.72, "Br2": -0.54, "Br3": -0.51, "O4": -1.21, "H5": 0.57, "O6": -1.07}, "work_function_eV": {"clean": 4.84, "with_it": 4.19}, "d_band_centre_of_the_bonded_atoms_when_clean_eV": -0.21, "largest_move_of_a_slab_atom_Å": 0.15, "wavenumbers_cm-1": "289i 56 64 70 83 108 123 148 166 215 242 277 301 378 395 480 571 3589", "structure_Å": "Mo1 0.00 0.00 1.92; Br2 -1.58 -2.13 2.40; Br3 2.18 -1.82 2.19; O4 -1.43 2.31 1.64; H5 -1.38 2.88 2.43; O6 1.27 1.57 1.68; Mo(s) 0.87 -0.97 -0.04; Mo(s) -0.06 1.75 0.06; Mo(s) -1.92 -0.79 0.09; Mo(s) -0.95 -3.47 0.03; Mo(s) 1.84 -3.54 0.04; Mo(s) 3.64 -0.93 0.03; Mo(s) -2.86 1.75 0.09; Mo(s) 2.65 1.60 0.12"}}, "notes": ["Past the top further bonds part, to give MoOBr* + OH* + Br*, so the path doesn't end at the equation's products, and any backward rate follows only from detailed balance."], "run_times": ["a search for a fragment's poses with the learned potential PET-MAD (70 atoms): 348 s on 16 vCPUs (AMD EPYC).", "a search for a step's saddles with the learned potential PET-MAD (70 atoms): 1,130 s on 16 vCPUs (AMD EPYC).", "rev-vdW-DF2 search for a saddle and its ends in our DFT code, with the learned potential PET-MAD choosing the steps, 2 runs (70 atoms): 253 to 4,642 s each on 16 vCPUs (AMD EPYC).", "rev-vdW-DF2 relaxation of a slab in our DFT code (64 atoms): 29 s on 16 vCPUs (AMD EPYC).", "rev-vdW-DF2 single point on a slab in our DFT code, with a search for lower electronic states, 3 runs (64 to 70 atoms): 19 to 346 s each on 16 vCPUs (AMD EPYC).", "r²SCAN+rVV10 single point on a slab in our DFT code, with a search for lower electronic states, 2 runs (64 to 70 atoms): 123 to 198 s each on 16 vCPUs (AMD EPYC).", "optB88-vdW single point on a slab in our DFT code, with a search for lower electronic states, 2 runs (64 to 70 atoms): 37 to 76 s each on 16 vCPUs (AMD EPYC).", "RPBE single point on a slab in our DFT code, with a search for lower electronic states, 2 runs (64 to 70 atoms): 32 to 63 s each on 16 vCPUs (AMD EPYC).", "searches for saddles and their ends with a learned potential, and not DFT (70 atoms): 20 s on one shared H100.", "rev-vdW-DF2 force constants of an adsorbate by finite differences in our DFT code (70 atoms): 603 s on 16 vCPUs (AMD EPYC)."]}